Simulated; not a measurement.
{"formula": "Au8In2Al3", "space_group": "Cmmm", "property": "Mössbauer parameters", "of": {"nucleus": "197Au"}, "method": {"name": "r²SCAN", "program": "dft", "known_error": "Those of linear gold(I) were 11 to 38% too small, and those of square-planar gold(III) up to 1.9 mm/s off, most of all where the measured one is near zero."}, "notes": ["Spin–orbit coupling is left out, which can move the gradients at and beside Au and In. In our tests it moved some heavy elements' by next to nothing, and Bi's in Bi₂Se₃ by over half.", "The line was fitted to shifts from −1.47 to +2.45 mm/s, so one outside that range may be further off."], "caution": "Some of these results are doubtful; see the notes after them.", "values": {"sites": {"Au1": {"isomer_shift_mm_per_s": null, "quadrupole_splitting_mm_per_s": 1.31, "Vzz_1e21_V_per_m2": 12.3, "asymmetry": 0.04, "Vzz_axis": "along b"}, "Au2": {"isomer_shift_mm_per_s": null, "quadrupole_splitting_mm_per_s": -0.66, "Vzz_1e21_V_per_m2": -6.1, "asymmetry": 0.37, "Vzz_axis": "along c"}, "Au3": {"isomer_shift_mm_per_s": null, "quadrupole_splitting_mm_per_s": 0.88, "Vzz_1e21_V_per_m2": 8.26, "asymmetry": 0.08, "Vzz_axis": "at 58° to its shortest bond (to Al)"}}}, "structure": {"cell": {"a": 8.36, "b": 14.053, "c": 4.291}, "sites": [["Au", "4i", 0, 0.1165, 0], ["Au", "4i", 0, 0.386, 0], ["Au", "8q", 0.2399, 0.1093, 0.5], ["In", "4j", 0, 0.2515, 0.5], ["Al", "2c", 0.5, 0, 0.5], ["Al", "4g", 0.2392, 0, 0]], "relaxed_in": "r²SCAN", "starting_structure": "a calculated one from the Alexandria database"}, "ground_state": {"method": "r²SCAN", "program": "dft", "energy_above_hull_meV_per_atom": 71, "magnetic_order": "none"}, "notes_on_the_results": {"notes": ["The parameters are for atoms at rest. Velocities are for the γ ray of 77.3 keV. The splitting has the sign of eQVzz, for the ground level's tabulated quadrupole moment Q of +547 mb (Stone, IAEA, INDC(NDS)-0833, 2021). A site's number counts its element's sites in the structure's order.", "At Au1 the isomer shift comes out as +2.68 mm/s.", "At Au1, a coarser mesh of k-points changes the quadrupole splitting by 0.12 mm/s.", "At Au2 the isomer shift comes out as +3.46 mm/s.", "At Au2, a coarser mesh of k-points changes the quadrupole splitting by 0.10 mm/s.", "At Au3 the isomer shift comes out as +2.86 mm/s.", "By Löwdin's projections in the DFT code, Au1's d orbitals hold 9.67 electrons, and dxy + dx²−y² − (dxz + dyz)/2 − dz² is −0.01, with z along the axis of Vzz; Au2's d orbitals hold 9.63 electrons, and dxy + dx²−y² − (dxz + dyz)/2 − dz² is +0.03, with z along the axis of Vzz; Au3's d orbitals hold 9.65 electrons, and dxy + dx²−y² − (dxz + dyz)/2 − dz² is −0.04, with z along the axis of Vzz. These counts move charge from anions to cations, so they compare only between sites with like neighbours, and to about 0.03 electron. A positive imbalance makes Vzz more positive, but uneven p orbitals, which aren't counted, often outweigh it.", "The isomer shift is against a source in Pt, from the density at the nucleus by a straight line that is fitted to the measured shifts of 12 sites. It misses those by nearly a fifth of their range, so the shift isn't given as a value."]}, "run_times": {"this_property": ["r²SCAN single point with electric field gradients (13 atoms, 792 k-points): 2.5 min on 4 vCPUs (Intel Xeon).", "r²SCAN single point with electric field gradients on a coarser k-mesh as a check (13 atoms, 360 k-points): 46 s on 4 vCPUs (Intel Xeon).", "r²SCAN single point (13 atoms, 360 k-points): 1.8 min on 16 vCPUs (Intel Xeon).", "Together these used 41 vCPU-minutes."]}}